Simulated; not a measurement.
{"formula": "BaSrTaN3", "space_group": "C2/c", "property": "spin–orbit splittings at the band edges", "method": {"name": "r²SCAN with spin–orbit coupling", "program": "dft", "known_error": "In our tests on 11 semiconductors with no atom heavier than tellurium, r²SCAN's split-off energies were typically 5% under the measured ones (in Carrier and Wei, arXiv:cond-mat/0403409), while its gaps are usually too narrow, and its spin splittings have had only one test against measurement (Sakano et al., arXiv:1205.3005)."}, "notes": ["The bands, and so the gap, were made self-consistent with spin–orbit coupling, with no atom moved.", "The crystal has an inversion, which with time reversal keeps every level twofold, so no band's spins are split.", "Coordinates of k are in the reciprocal axes of the conventional cell.", "The remaining notes are on the crystal's structure and ground state.", "The gap in r²SCAN is typically 20 to 30% too narrow, by our tests."], "structure": {"cell": {"a": 6.156, "b": 12.045, "c": 5.786, "beta": 101.03}, "sites": [["Ba", "4e", 0, 0.2472, 0.25], ["Sr", "4e", 0, 0.5787, 0.25], ["Ta", "4e", 0, 0.9491, 0.25], ["N", "4e", 0, 0.7885, 0.25], ["N", "8f", 0.2099, 0.0374, 0.4932]], "relaxed_in": "r²SCAN", "starting_structure": "a calculated one from the Alexandria database"}, "values": {"r²SCAN_gap_without_the_coupling_eV": 1.64, "r²SCAN_gap_with_the_coupling_eV": 1.64, "valence_top_at": "zone-boundary point k = (0, 1, 0)", "conduction_bottom_at": "zone-boundary point k = (0, 1, 0)", "valence_spin_splitting_meV": 0, "valence_spin_splitting_coefficient_α_eV_Å": 0, "conduction_spin_splitting_meV": 0, "conduction_spin_splitting_coefficient_α_eV_Å": 0}, "ground_state": {"method": "r²SCAN", "program": "dft", "energy_above_hull_meV_per_atom": 56, "magnetic_order": "none"}, "notes_on_the_results": {"notes": ["Without the coupling, neither edge is a threefold level that lies clear of the other bands, so no split-off energy is given."]}, "run_times": {"this_property": ["r²SCAN+SOC single point with band energies (12 atoms, 45 k-points, with a search for the band edges over many further k-points): 18 s on 16 vCPUs (AMD EPYC)."]}}